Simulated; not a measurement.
{"formula": "C14H15NO6", "space_group": "P-1", "property": "relaxed structure and formation energy", "method": {"name": "r²SCAN+rVV10", "program": "dft", "known_error": "On molecular and organic crystals with hydrogen in our tests, none with a Hubbard U, it put 14 formation energies 0.1 eV per atom below their measured enthalpies, and made volumes 5% too small, on average. Its competing phases and elements may have used any of our builds. Put on one zero, their energies agreed within 0.13 meV per atom in nine of ten, but about one magnetic run in fifty ended in another state."}, "notes": ["The hull is built from a list of measured and predicted phases of these elements, in the same method. Most of those were relaxed by a learned potential and then loosely by DFT, which in a few left the potential's cell as it was.", "The formation energy leaves out zero-point energy, which matters with so much hydrogen.", "The cohesive energy is relative to free atoms, and not to free molecules.", "An organic compound can lie far above the hull and still keep, since its bonds change only over high barriers.", "The groups are judged by their atoms' distances, and leave out bonds to metals.", "A label such as C1 counts that element's sites, in the structure's order.", "The formation energy is relative to graphite, H₂ molecules, O₂ molecules and N₂ molecules.", "Our list of phases has no other structure of this formula, so none was compared.", "In a crystal of molecules, the gap in r²SCAN+rVV10 was typically 35 to 45% narrower than by G₀W₀ in our tests."], "values": {"formation_energy_eV_per_atom": -0.269, "energy_above_hull_meV_per_atom": 307, "cohesive_energy_eV_per_atom": 4.85, "band_gap_eV": 2.58, "gap_is_direct": false, "least_direct_gap_eV": 2.59, "density_g_per_cm3": 1.46, "volume_Å3_per_atom": 9.26, "magnetic_order": "none", "covalent_groups_of_non_metals_per_formula_unit": {"C14H15NO6": 1}, "dimensions_of_bonding": 0, "is_polar": false, "nearest_neighbours_Å": {"C–H": 1.08, "C–O": 1.21, "O–N": 1.23, "C–C": 1.34}, "neighbours": {"C1 and C11": "2 O at 1.21 to 1.34 Å (124 to 125° apart) and 1 C at 1.48 to 1.49 Å", "C2 and C5": "3 C at 1.34 to 1.49 Å", "C3, C4, C6, C8 and C10": "1 H at 1.08 to 1.09 Å and 2 C at 1.34 to 1.46 Å (C–C–C 119 to 125°)", "C7": "2 C at 1.39 and 1.40 Å and 1 N at 1.45 Å", "C9 and C13": "3 H at 1.09 Å and 1 C at 1.50 to 1.51 Å", "C12 and C14": "2 H at 1.09 Å (109° apart), 1 O at 1.45 to 1.46 Å and 1 C at 1.50 to 1.51 Å (O–C–C 107 to 111°)", "H1, H2, H3, H4, H5, H6, H7, H8, H9, H10, H11, H12, H13, H14 and H15": "1 C at 1.08 to 1.09 Å", "O1 and O4": "1 C at 1.21 Å", "O2 and O3": "2 C at 1.33 to 1.46 Å (116 to 117° apart)", "O5 and O6": "1 N at 1.23 Å", "N": "2 O at 1.23 Å (124° apart) and 1 C at 1.45 Å"}, "lowest_mixture_of_other_formulas": [{"formula": "H2O", "space_group": "R-3", "share_of_atoms": 0.417, "formation_energy_eV_per_atom": -1.067, "structure_is_from": "the Materials Project"}, {"formula": "C", "share_of_atoms": 0.389}, {"formula": "NH3·H2O", "space_group": "Pbca", "share_of_atoms": 0.194, "formation_energy_eV_per_atom": -0.675}], "energy_above_that_mixture_meV_per_atom": 307}, "structure": {"cell": {"a": 7.588, "b": 8.179, "c": 12.318, "alpha": 78.74, "beta": 73.14, "gamma": 66.13}, "sites": [["C", "2i", 0.0518, 0.1839, 0.291], ["C", "2i", 0.0718, 0.7041, 0.9295], ["C", "2i", 0.0709, 0.8137, 0.1015], ["C", "2i", 0.1328, 0.1377, 0.8629], ["C", "2i", 0.1127, 0.6447, 0.7315], ["C", "2i", 0.1336, 0.2468, 0.0314], ["C", "2i", 0.1688, 0.7374, 0.999], ["C", "2i", 0.1755, 0.6064, 0.8281], ["C", "2i", 0.215, 0.5968, 0.3427], ["C", "2i", 0.2345, 0.1677, 0.9297], ["C", "2i", 0.2207, 0.5184, 0.6416], ["C", "2i", 0.2686, 0.4812, 0.4479], ["C", "2i", 0.2927, 0.9794, 0.4705], ["C", "2i", 0.3545, 0.0543, 0.3498], ["H", "2i", 0.0544, 0.6553, 0.3527], ["H", "2i", 0.1524, 0.84, 0.1504], ["H", "2i", 0.2102, 0.0761, 0.7837], ["H", "2i", 0.1752, 0.9304, 0.4789], ["H", "2i", 0.2141, 0.278, 0.0789], ["H", "2i", 0.2152, 0.3708, 0.4682], ["H", "2i", 0.2412, 0.08, 0.5309], ["H", "2i", 0.2804, 0.5153, 0.2706], ["H", "2i", 0.2699, 0.7059, 0.3245], ["H", "2i", 0.3084, 0.488, 0.8328], ["H", "2i", 0.3935, 0.1331, 0.902], ["H", "2i", 0.4008, 0.9548, 0.2896], ["H", "2i", 0.4202, 0.8663, 0.4918], ["H", "2i", 0.4283, 0.426, 0.4411], ["H", "2i", 0.4727, 0.1035, 0.3389], ["O", "2i", 0.0545, 0.0372, 0.2838], ["O", "2i", 0.1735, 0.5933, 0.5423], ["O", "2i", 0.1932, 0.2126, 0.3187], ["O", "2i", 0.34, 0.3674, 0.6554], ["O", "2i", 0.4553, 0.7001, 0.8581], ["O", "2i", 0.471, 0.6839, 0.0328], ["N", "2i", 0.3793, 0.7036, 0.9607]], "relaxed_in": "r²SCAN+rVV10", "before_relaxation": {"source": "a measured one from the Crystallography Open Database", "space_group": "P-1", "cell": {"a": 7.841, "b": 8.557, "c": 12.353, "alpha": 80.87, "beta": 75.04, "gamma": 64.4}, "sites": [["C", "2i", 0.0418, 0.1878, 0.2899], ["C", "2i", 0.079, 0.6977, 0.9293], ["C", "2i", 0.0792, 0.8189, 0.0951], ["C", "2i", 0.1156, 0.139, 0.8672], ["C", "2i", 0.1172, 0.641, 0.7316], ["C", "2i", 0.1181, 0.2579, 0.0298], ["C", "2i", 0.1727, 0.7395, 0.9952], ["C", "2i", 0.1773, 0.5995, 0.8276], ["C", "2i", 0.2053, 0.5998, 0.3465], ["C", "2i", 0.2138, 0.1765, 0.93], ["C", "2i", 0.2201, 0.5185, 0.6397], ["C", "2i", 0.2666, 0.4878, 0.4462], ["C", "2i", 0.2894, 0.9901, 0.4644], ["C", "2i", 0.3427, 0.0493, 0.3462], ["H", "2i", 0.0666, 0.6548, 0.3603], ["H", "2i", 0.147, 0.8437, 0.1367], ["H", "2i", 0.1808, 0.0854, 0.7998], ["H", "2i", 0.1824, 0.9592, 0.473], ["H", "2i", 0.1867, 0.2834, 0.0704], ["H", "2i", 0.2248, 0.3939, 0.4581], ["H", "2i", 0.2533, 0.0818, 0.5126], ["H", "2i", 0.2538, 0.5303, 0.2826], ["H", "2i", 0.256, 0.6869, 0.3322], ["H", "2i", 0.2904, 0.5004, 0.8306], ["H", "2i", 0.3458, 0.1469, 0.9049], ["H", "2i", 0.3725, 0.9587, 0.2972], ["H", "2i", 0.398, 0.8908, 0.484], ["H", "2i", 0.4065, 0.4382, 0.4354], ["H", "2i", 0.4576, 0.0709, 0.336], ["O", "2i", 0.0371, 0.0517, 0.2841], ["O", "2i", 0.1783, 0.5954, 0.5423], ["O", "2i", 0.1859, 0.207, 0.3154], ["O", "2i", 0.3296, 0.37, 0.6522], ["O", "2i", 0.4471, 0.6921, 0.8557], ["O", "2i", 0.4685, 0.6958, 0.0248], ["N", "2i", 0.3772, 0.706, 0.9554]]}}, "measured": ["Measured at an unlisted temperature: a = 7.841 Å, b = 8.557 Å, c = 12.353 Å, α = 80.87°, β = 75.04° and γ = 64.40° (Thenmozhi et al., Acta Crystallographica E, 2009; COD 2222989). The relaxed volume is 7.6% smaller. In the measured cell, the relaxed fractional coordinates put every atom but H within 0.15 Å of its measured place, and every H within 0.36 Å. A measured place of H is often rough, above all where it was found with X-rays, which hardly see H and put it too near the atom that it is bonded to."], "notes_on_the_results": {"notes": ["DFT reaches this structure both by itself and after a learned potential has taken the relaxation's first steps. No distortion of lower symmetry was looked for, except any that an order of spins or orbitals brings, so the crystal may be unstable against one.", "Its volume ends 8% smaller than in the measured structure from which it began. The calculation leaves out thermal and zero-point expansion.", "The strongest bonds, judged by their lengths, form separate C₁₄H₁₅O₆N groups, and the shortest contact between those is H–O at 2.28 Å. Between atoms other than H it is O–N at 2.90 Å.", "No moments survive from a start with parallel spins.", "The band gap is indirect, from the zone-boundary point k = (0.5, 0.5, 0.5) to the zone-boundary point k = (0, 0.5, 0.5). The least direct gap lies at the zone-boundary point k = (0, 0.5, 0.5). Here k is in the reciprocal axes of the conventional cell."]}, "run_times": {"relaxation_and_ground_state": ["The learned potential PET-MAD, first guess at the structure, which DFT may not use (72 atoms): 51 s on 4 vCPUs (AMD EPYC).", "r²SCAN+rVV10 single point, 2 runs (72 atoms, 18 k-points, spin-polarised): 17 s each on 16 vCPUs (AMD EPYC).", "r²SCAN+rVV10 relaxation, 5 runs (72 atoms): from 6 s (12 k-points, 2 steps) to 53 s (75 k-points, 2 steps) on 16 vCPUs (AMD EPYC), summing to 2.3 min.", "r²SCAN+rVV10 single point with band energies, 3 runs (72 atoms, 18 k-points): from 16 s (bands at 15 k-points) to 30 s (bands at 96 k-points) on 16 vCPUs (AMD EPYC), summing to 71 s.", "Together these used 68 vCPU-minutes."]}}